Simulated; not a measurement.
{"property": "capture of carriers at a defect's level", "host": "wurtzite GaN", "formula": "GaN", "space_group": "P6_3mc", "defect": "Li on a site of Ga next to an interstitial F", "symbol": "Li_Ga–F_i", "level": "(+1/0)", "series": ["Capture at the levels of Li_Ga–F_i in wurtzite GaN", "Capture at the (+1/0) level of Li_Ga in wurtzite GaN, alone and with a neighbouring defect", "Capture at the (+1/0) level of F_i in wurtzite GaN, alone and with a neighbouring defect"], "method": "Every value is calculated by DFT, and not measured, in our plane-wave PAW DFT code. Each is under its method's name: the screened hybrid HSE06; DD-r²SCAN, which is r²SCAN with a share of 1/ε∞ = 0.184 of unscreened exact exchange; the middle-range hybrid HISS; or plain r²SCAN, whose gap is too narrow. The cell has 156 sites, on r²SCAN's lattice, with one mean-value k-point and smooth cutoffs centred on 510 eV (HSE06 and HISS) and 570 eV (DD-r²SCAN and r²SCAN). Each charge's start came from a search of many sites, shapes and spins in r²SCAN and HSE06, on an earlier build. HSE06 relaxed those starts. To find two states that a downhill path joins, one charge's structure is then given the other charge and relaxed. Each method relaxed both states at those spins, and followed each along the line through the minima, with closed shells kept unpolarised. Lower electronic states were searched for at both minima's structures, and not at the other points. The points take a looser SCF tolerance than the default, which moved a test's energy by under 0.2 meV. Where the carrier leaves its orbital on the defect, the difference of the two curves is extended as a straight line. Levels have Kumagai and Oba's correction (Phys. Rev. B 89, 195205), and count from that method's own band edges. The ions beyond the cell are added, as a second vibration that a point charge displaces, to the relaxation energies, Huang–Rhys factors, light, barriers and cross-sections. Cross-sections follow Alkauskas, Yan and Van de Walle (Phys. Rev. B 90, 075202), on each method's anharmonic curves. All take HSE06's electron–phonon coupling with the bands within 26 meV of the edge, uncorrected for the cell's charge, and a point charge's Sommerfeld factor at HSE06's harmonic mean mass. That analysis is by our own code. There is no spin–orbit coupling, dispersion term, vibrational entropy or narrowing of the gap by vibrations.", "lab_check": {"result": "This kind missed most of the marks that were set before it was compared with measurements. Only its levels passed. The figures are HSE06's, mostly for Si, Ge and GaN, and no gate oxide or silicon nitride was checked.", "levels": "Passed in HSE06 and DD-r²SCAN, and missed in the other two. 55 of 57 were found, and missed by 0.13 eV on average (10% of the gap), and by up to 0.67. DD-r²SCAN's missed by 0.13, HISS's by 0.18 and r²SCAN's by 0.28. Differences within a host missed by 0.14 eV, which is 90% of their mean size, though those over 0.2 eV had the right sign in 93% of pairs. The only three in oxides (Ga₂O₃ and ZnO) were all about 0.4 eV too shallow (34 to 71% of their depth). HSE06's gaps of GaN and AlN are 8% too narrow, and the other hybrids' 5 to 16% too wide. Oxides' gaps may be further off.", "relaxation_energies": "Missed. 20 were too large by 0.17 eV on average (53% of the measured mean), as an offset and not a factor, and the other hybrids' were larger still. In GaN about 0.07 eV of that comes from how the measured ones are defined. Changes within a host were good to 28%, and those over 0.1 eV had the right sign in 96% of pairs. Ten phonon energies were 37% too low, largely as they leave out the ions beyond the cell.", "light": "Missed. All 16 energies were too low, by 0.45 eV on average (17%; DD-r²SCAN's missed by 12% and HISS's by 11%) and by up to 1.3 in ZnO, though changes over 0.2 eV within a host all had the right sign. Ten widths in GaN were within 11% on average, but their order was unreliable.", "cross_sections": "Missed badly. 30 of 44 got a value. The 16 that release under three times their relaxation energy were off by a median factor of 10, and by up to 10⁵. The other 14 were off by a median factor of about 6,000, and by up to 10¹⁰ or more, nearly all too low, as were all 7 at attractive centres.", "barriers": "Missed. The cross-sections' own had a value for only 11, which missed by 0.02 eV on average, or as much as their size. Of the 16 classical barriers on the curves, 8 were under 0.1 eV, and the rest were 0.12 to 2.3 eV. So a high barrier or a small cross-section here doesn't show that the real capture is slow."}, "known_error": "A random sample, of 69 levels of 25 defects, was repeated in HSE06 in a cell about twice as large, at one k-point. In gaps over 2 eV the levels moved by 0.3% of the gap on average, the relaxation energies by 1.5% of their mean and the barriers by 5% of theirs. In narrower gaps those were 1.3%, 7% and 27%, the last mostly in a few cases. Cross-sections typically moved under twofold, but at worst by over 10⁵ (in Ge). By the later, fuller set of those repeats, about one in nine distances between the minima, and one in seven Huang–Rhys factors, moved by 10% or more. Searching 26 crossings in all coordinates changed their barriers by about 20% of their mean, and lowered 5 by over 0.1 eV. In a small cell, VASP's HSE06 repeated 172 sums of the two relaxation energies to 0.3% of their mean in the wider gaps, and to 0.5% in the narrower. In one more it ended in another electronic state, and was 55% higher. A barrier that rests on an extended curve is rough. Searching 61 defects again, with three times the random moves, found a lower state at 7 of their 183 stable charges (4%).", "definitions": "Q is the mass-weighted distance along the straight line from the higher charge's minimum (x = 0) to the lower's (x = 1). A charge's relaxation energy is its energy at the other's structure above its own minimum. Its phonon energy is from the cell's curvature along Q about that minimum, and its Huang–Rhys factor counts the phonons in its relaxation. A barrier on the curves is the least classical energy at which the two states meet, with the carrier at its band's edge. Tunnelling or a crossing off the line can make a real activation energy far lower, and a repulsive centre's field adds to it. Marcus's is (released − λ)²/4λ, for the mean relaxation energy λ, where the two are within twofold. A capture is inverted if it releases more than the final charge's relaxation energy. Light's energies are vertical ones, between the level and that band's edge. They're given where they lie in the gap and both charges keep the carrier on the defect, and don't show that it glows. A width is at half height, for a Gaussian. It takes one vibration along the line for all those in the cell, and so is narrower than they would give wherever soft and stiff ones both take part. A cross-section is for direct capture by many phonons alone, into one final structure, and is the coefficient over √(3kT/m), with the density-of-states mass. It leaves out capture through excited or hydrogen-like states, other vibrations, Auger capture and light, so a real one can be far larger. The carrier is taken to be in its band, though many oxides trap holes by themselves. A host's atom between the sites, with an empty site beside it, has sometimes just swung aside by about 1 Å, with its bonds whole. A small v is a vacancy.", "notes_with_values_in_HSE06_unless_they_name_another_method": ["Some of these results are doubtful; see the notes after them."], "band_gap_eV": {"HSE06": 3.21, "DD-r²SCAN": 3.69, "HISS": 4.06, "r²SCAN": 2.36}, "level_above_valence_band_eV": {"HSE06": 0.39, "DD-r²SCAN": 0.68, "HISS": 0.8, "r²SCAN": -0.05}, "distance_between_the_minima_u½Å": {"HSE06": 2.75, "DD-r²SCAN": 2.8, "HISS": 2.73, "r²SCAN": 2.72}, "longest_move_of_an_atom_Å": {"HSE06": 0.42, "DD-r²SCAN": 0.43, "HISS": 0.4, "r²SCAN": 0.45}, "part_of_each_relaxation_energy_from_ions_beyond_the_cell_eV": 0.14, "states": [{"charge": 1, "net_spin_μB": 0, "structure_in_HSE06": "One F lies 0.93 Å from a 4-fold site of Ga, with 1 N at 1.46 Å and 1 Li at 1.75 Å. One Li lies 0.85 Å from a 4-fold site of Ga, with 1 F at 1.75 Å, 4 N at 1.87 to 2.34 Å and 3 Ga at 2.55 to 2.70 Å. Those two atoms are 1.75 Å apart.", "relaxation_is_a_rough_one_from_an_extended_curve_in": "HSE06, DD-r²SCAN and r²SCAN", "relaxation_energy_eV": {"HSE06": 0.73, "DD-r²SCAN": 0.8, "HISS": 0.89, "r²SCAN": 0.42}, "phonon_energy_meV": {"HSE06": 28, "DD-r²SCAN": 29, "HISS": 30, "r²SCAN": 24}, "Huang_Rhys_factor": {"HSE06": 22.0, "DD-r²SCAN": 24.0, "HISS": 26.0, "r²SCAN": 13.0}}, {"charge": 0, "net_spin_μB": 1, "structure_in_HSE06": "One F lies between the sites, with 1 N at 1.45 Å and 1 Li at 1.74 Å. One Li lies 0.74 Å from a 4-fold site of Ga, with 1 F at 1.74 Å, 3 N at 1.88 to 2.39 Å and 2 Ga at 2.63 Å. Those two atoms are 1.74 Å apart.", "relaxation_energy_eV": {"DD-r²SCAN": 0.86, "HISS": 0.98}, "phonon_energy_meV": {"HSE06": 31, "DD-r²SCAN": 31, "HISS": 34, "r²SCAN": 27}, "Huang_Rhys_factor": {"HSE06": 22.0, "DD-r²SCAN": 25.0, "HISS": 26.0, "r²SCAN": 14.0}}], "electron_capture": {"reaction": "Li_Ga–F_i(+1) + e⁻ → Li_Ga–F_i(0)", "centre": "attractive", "energy_released_eV": {"HSE06": 2.82, "DD-r²SCAN": 3.01, "HISS": 3.26, "r²SCAN": 2.42}, "barrier_rests_on_an_extended_curve_in": "HSE06, DD-r²SCAN, HISS and r²SCAN", "barrier_on_the_curves_eV": {"DD-r²SCAN": "over 2.1", "r²SCAN": "over 2.5"}, "Marcus's_barrier_eV": {"HSE06": 1.43, "DD-r²SCAN": 1.44, "HISS": 1.44, "r²SCAN": 2.14}, "emitted_light_eV": {"HSE06": 2.05, "DD-r²SCAN": 2.15, "HISS": 2.28, "r²SCAN": 1.93}, "its_width_at_0_K_eV": {"DD-r²SCAN": 0.38, "HISS": 0.45}, "no_cross_section": "No usable electron–phonon coupling was obtained."}, "hole_capture": {"reaction": "Li_Ga–F_i(0) + h⁺ → Li_Ga–F_i(+1)", "centre": "neutral", "energy_released_eV": {"HSE06": 0.39, "DD-r²SCAN": 0.68, "HISS": 0.8, "r²SCAN": -0.05}, "barrier_rests_on_an_extended_curve_in": "HSE06, DD-r²SCAN and r²SCAN", "barrier_on_the_curves_eV": {"HSE06": 0.05, "DD-r²SCAN": 0.01, "HISS": 0.0}, "Marcus's_barrier_eV": {"HSE06": 0.04, "DD-r²SCAN": 0.01, "HISS": 0.01, "r²SCAN": 0.14}, "absorbed_light_that_frees_the_carrier_eV": {"HSE06": 1.16, "DD-r²SCAN": 1.54, "HISS": 1.78, "r²SCAN": 0.43}, "no_cross_section": "No usable electron–phonon coupling was obtained."}, "agreement_between_methods": {"the_level_lies": {"in the gap's lower half": "HSE06, DD-r²SCAN and HISS", "outside the gap": "r²SCAN"}, "the_lower_barrier_on_the_curves_is": {"the hole's": "HSE06, HISS and r²SCAN"}, "the_electron's_capture_is": {"inverted": "HSE06, DD-r²SCAN, HISS and r²SCAN"}, "the_hole's_capture_is": {"not inverted": "HSE06, DD-r²SCAN, HISS and r²SCAN"}, "range_of_λ_among_the_hybrids_as_percent_of_its_mean": 22}, "atoms_in_HSE06": {"orbital_that_takes_the_carrier": "By Löwdin's projections at x = 0.5 and one k-point, which can make like atoms differ, it has 68% on N3 (mostly p), and 5% on the half of the atoms that is furthest from the defect.", "bonds_and_near_distances_that_change_most_Å_from_+1_to_0": ["N3–Li1 2.176 → 1.885", "N4–Li1 2.177 → 2.387", "Ga3–Li1 2.696 → 2.892", "N5–Li1 2.340 → 2.514", "Ga2–N3 1.970 → 1.889", "Ga1–Li1 2.551 → 2.631"], "columns": "atom | place at x = 0, in Å from the defect's middle | move to x = 1, in Å | moments at x = 0 and 1, in μB | Bader charges likewise", "nearest_atoms": ["F1 | 0.00 0.26 0.84 | 0.37 -0.19 0.07 | 0.00 0.02 | -0.51 -0.51", "Li1 | 0.00 -0.26 -0.84 | -0.20 -0.01 0.14 | 0.00 0.01 | 0.88 0.87", "N1 | 0.00 -0.10 2.26 | 0.04 -0.03 0.05 | 0.00 0.01 | -0.80 -0.82", "N2 | 0.00 -2.12 -0.72 | -0.01 -0.02 -0.01 | 0.00 0.01 | -1.75 -1.75", "N3 | -1.84 0.91 -0.77 | 0.11 -0.06 0.04 | -0.72 0.01 | -1.26 -1.75", "N4 | 1.84 0.91 -0.76 | 0.02 0.02 -0.02 | 0.72 0.73 | -1.26 -1.24", "N5 | 0.00 -0.17 -3.18 | -0.02 0.01 -0.03 | 0.00 0.01 | -1.71 -1.70", "Ga1 | 0.00 -2.09 -2.61 | 0.00 0.03 0.00 | 0.00 0.00 | 1.67 1.68", "N6 | -3.20 3.54 -0.64 | 0.00 0.01 0.00 | -0.03 0.00 | -1.67 -1.69", "N7 | -4.80 0.77 -0.64 | -0.02 0.00 0.00 | -0.04 0.00 | -1.67 -1.69"]}, "curves_in_HSE06": {"columns": "x | Q in u½Å | the cell's energy in eV above its own minimum, of Li_Ga–F_i(+1) | of Li_Ga–F_i(0). Brackets mark a point that the curve leaves out, as one charge's electrons are changing their state there or before it, and a dash one that wasn't obtained.", "points": ["-1.70 | -4.69 | 2.576 | (3.101)", "-1.27 | -3.50 | 1.406 | (1.968)", "-0.87 | -2.38 | 0.623 | (1.230)", "-0.46 | -1.27 | 0.166 | (0.819)", "0.00 | 0.00 | 0.000 | (0.630)", "0.25 | 0.69 | 0.042 | 0.398", "0.50 | 1.38 | 0.160 | 0.188", "0.75 | 2.06 | 0.338 | 0.050", "1.00 | 2.75 | (0.518) | 0.000", "1.42 | 3.92 | (0.709) | 0.174", "1.77 | 4.87 | – | 0.632", "2.11 | 5.81 | – | 1.426", "2.45 | 6.75 | – | 2.622"]}, "host_crystal": {"primitive_cell_Å": ["3.1839 0.0000 0.0000", "-1.5920 2.7574 0.0000", "0.0000 0.0000 5.1846"], "supercell_matrix": [[3, -1, 1], [-2, -3, 2], [1, -2, -2]], "nearest_image_Å": 12.6, "means_over_directions_in_r²SCAN": {"optical_permittivity": 5.43, "static_permittivity": 9.95, "mean_longitudinal_optical_phonon_meV": 91}, "masses_of_one_band_and_valley_in_HSE06": {"electron": {"density_of_states": 0.2, "harmonic_mean": 0.2}, "hole": {"density_of_states": 1.4, "harmonic_mean": 0.51}}}, "notes_on_the_results": {"notes_with_values_in_HSE06_unless_they_name_another_method": ["The search for starts, in HSE06 or r²SCAN, met a state well under its own lowest Li_Ga–F_i(+1), at this charge or another, in which the host had rearranged further or another defect had formed. That state wasn't taken as a start.", "In the search for starts Li_Ga–F_i(+1) had another spin within 0.1 eV, so its spin is undecided.", "In r²SCAN the search's lowest Li_Ga–F_i(+1) had a net spin of 2 μB, but that method's values here are at HSE06's spin.", "Li_Ga–F_i(+1) has opposed moments, and may be a broken-symmetry stand-in for its true spin state.", "The search for starts, in HSE06 or r²SCAN, met a state well under its own lowest Li_Ga–F_i(0), at this charge or another, in which the host had rearranged further or another defect had formed. That state wasn't taken as a start.", "In HSE06, DD-r²SCAN, HISS and r²SCAN Li_Ga–F_i(0) changes its electronic state on the way to the conduction band, probably as its remaining hole hops to the carrier's atom. Its curve is extended from before that change.", "In HSE06 the curves leave out one or more points at or between the minima, from where the energy or slope breaks from their trend, so barriers beyond that are less sure.", "In r²SCAN the level lies outside the gap, so one of the two charges would give up its carrier to a band."]}, "run_times": ["HSE06 relaxation and search for lower electronic states in our DFT code, 3 runs (157 atoms): 25 to 35 s each on one H100.", "HSE06 in our DFT code: both charges' relaxations, the points of both curves, and the searches for lower electronic states (157 atoms): 229 s on one H100.", "HSE06 relaxation of the perfect supercell, and band edges in the primitive cell, in our DFT code (156 atoms): 16 s on one H200.", "HSE06 electron–phonon couplings with the band edges in our DFT code (157 atoms): 163 s on one H100.", "DD-r²SCAN in our DFT code: both charges' relaxations, the points of both curves, and the searches for lower electronic states (157 atoms): 380 s on one H100.", "DD-r²SCAN relaxation of the perfect supercell, and band edges in the primitive cell, in our DFT code (156 atoms): 23 s on one H200.", "HISS in our DFT code: both charges' relaxations, the points of both curves, and the searches for lower electronic states (157 atoms): 291 s on one H100.", "HISS relaxation of the perfect supercell, and band edges in the primitive cell, in our DFT code (156 atoms): 27 s on one H200.", "r²SCAN in our DFT code: both charges' relaxations, the points of both curves, and the searches for lower electronic states (157 atoms): 1,342 s on 32 vCPUs (AMD EPYC 9755).", "r²SCAN relaxation of the perfect supercell, and band edges in the primitive cell, in our DFT code (156 atoms): 24 s on 32 vCPUs (AMD EPYC)."]}